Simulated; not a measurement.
{"formula": "Y2Ni3PdSi4", "space_group": "P-4m2", "property": "Bader charges", "method": {"name": "r²SCAN, with Bader's analysis of the density", "program": "our DFT code", "known_error": "In our tests on over 100 crystals, our DFT code's and VASP's mean charges of an element differed by 0.01 e in the median, and by about 0.3 e at most, in perchlorates, where our DFT code's match a calculation with all the electrons."}, "notes": ["Sites are numbered by element in the order of the structure's list, and are given only where an element's atoms differ by 0.05 e or more.", "A Bader charge is not an oxidation state: in a salt it's usually smaller, and in an alloy it also counts how the atoms share the space.", "Our own script averages the atoms' charges, and gives any maximum of the density on a bond between two like atoms of a non-metal or metalloid to those atoms.", "Electrons between the atoms, as in an electride, count as an atom's unless the density has a maximum there."], "structure": {"cell": {"a": 3.974, "c": 9.618}, "sites": [["Y", "2g", 0, 0.5, 0.2577], ["Ni", "1a", 0, 0, 0], ["Ni", "2g", 0, 0.5, 0.6214], ["Pd", "1b", 0.5, 0.5, 0], ["Si", "1c", 0.5, 0.5, 0.5], ["Si", "1d", 0, 0, 0.5], ["Si", "2g", 0, 0.5, 0.8601]], "relaxed_in": "r²SCAN", "starting_structure": "a calculated one from the Alexandria database"}, "values": {"mean_charges_e": {"Y": 1.74, "Ni": -0.83, "Pd": -1.05, "Si": 0.01}, "charges_of_unlike_sites_e": {"Ni1": -0.38, "Ni2": -1.05, "Si1": 0.09, "Si2": 0.09, "Si3": -0.06}, "mean_basin_volumes_Å3": {"Y": 14.3, "Ni": 14.8, "Pd": 18.9, "Si": 14.9}}, "ground_state": {"method": "r²SCAN", "program": "our DFT code", "energy_above_hull_meV_per_atom": 11, "magnetic_order": "none"}, "run_times": {"this_property": ["Our DFT code, r²SCAN single point with Bader charges (10 atoms, 600 k-points): 52 s on 4 vCPUs (AMD EPYC)."]}}